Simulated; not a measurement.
{"material": "Fm-3m NbN(100) on P6/mmm LaZn₅(11-21)", "family": "joints between two conductors", "design": {"substrate": "LaZn5", "film": "NbN", "fit": 1}, "method": "One abrupt interface between two stoichiometric slabs in vacuum, at 0 K, with the film strained to the substrate. Indices are on the axes of each space group's standard setting. Each crystal was relaxed beforehand in r²SCAN+rVV10 in VASP. The learned potential PET-MAD ranked its faces and endings, and with D3 chose the arrangement, and but for magnetic metals and some other magnets set the film's thinning and inner displacements and each slab's far face, which DFT holds as they are. r²SCAN+rVV10 in our DFT code (PAW, 480 eV, dipole correction) relaxed up to 6 Å on each side of the interface, and the same atoms of each slab alone, for up to three pairs of endings. The values are those of the pair with the highest work of separation less the cost of its two cuts, which is the potential's less what the bare slabs gain in DFT.", "check_against_measurements": {"summary": "The works were compared with published values for 30 pairs. The 6 pairs of solid elements, whose values rest on estimated surface energies, were 0.27 J/m² off (root mean square), but the 24 of a metal on a carbide, nitride or boride, mostly measured as liquid drops and then raised by 28% (the median by which the solid metals' calculated surface energies exceed their liquids' measured surface tensions), were 1.3 J/m² too high on average, and their differences hardly beat predicting none (1.15 against 1.26 J/m²). The work functions of 41 faces, nearly all of elements, were 0.31 eV off, and 0.11 eV too low on average. Works between other compounds, and the distance, are unchecked. About a fifth of the library was added after this comparison: most of its magnets, ordered alloys and semimetals, every crystal of over 24 atoms, and those with Pr, Nd or a noble gas.", "properties": {"work of separation": {"bar": "missed, with an error in a change of 1.18 J/m², against a bar of 0.45 and 1.44 for predicting no change", "least_change_taken_as_resolved": "1.45 J/m²"}, "contact potential": {"bar": "missed, with an error in a change of 0.41 eV, against a bar of 0.30 and 0.82 for predicting no change", "least_change_taken_as_resolved": "0.45 eV"}}}, "warnings": ["Nothing tests how far the two crystals would react in time, or whether this interface could be grown. Other faces, endings or oxygen contents can give very different values."], "substrate": {"formula": "LaZn5", "space_group": "P6/mmm", "lattice_lengths_A": [5.41, 5.41, 4.183], "face": "(11-21)", "cells_in_the_ending": 1, "outer_planes_before_relaxing": "Zn, LaZn₄ at 1.1 Å, Zn at 2.3 Å", "on_the_relaxed_bare_face": "each element's outermost atom lies at a depth of 0.0 Å for Zn and 0.7 Å for La", "bare_work_function_eV": 3.9}, "film": {"formula": "NbN", "space_group": "Fm-3m", "lattice_lengths_A": [4.404, 4.404, 4.404], "face": "(100)", "cells_in_the_ending": 1, "outer_planes_before_relaxing": "NbN, NbN at 2.2 Å", "on_the_relaxed_bare_face": "each element's outermost atom lies at a depth of 0.0 Å for N and 0.4 Å for Nb", "note": "The lattice lengths are the unstrained crystal's, and the bare levels the strained film's.", "bare_work_function_eV": 3.15}, "fit": "5 cells of NbN(100) on 1 of LaZn₅(11-21), with [031] along [1-213], in 46.7 Å² and 96 atoms; the film is strained by +1.2% and −4.9% in the plane and +0.9% along its normal", "values": {"work_of_separation_J_per_m2": 1.69, "shortest_distance_across_A": 2.11, "contact_potential_eV": -0.76}, "standard_errors": {}, "definitions": {"work_of_separation_J_per_m2": "The energy to part the interface into two relaxed slabs, with the film still strained.", "shortest_distance_across_A": "The shortest distance between an atom of the substrate and one of the film.", "contact_potential_eV": "The film's work function less the substrate's, on the bare faces that join."}, "search": ["the learned potential PET-MAD, with D3's dispersion, relaxed 32 placings of 2 pairs of endings, and has a work of separation of 1.76 J/m² for this one", "LaZn₅ ends, before relaxing and in one cell of its face, in Zn, LaZn₄ at 1.1 Å, Zn at 2.3 Å", "NbN ends, before relaxing and in one cell of its face, in NbN, NbN at 2.2 Å"], "other_endings": ["in the same DFT with LaZn₅ ending in LaZn₄, Zn at 1.1 Å, LaZn₄ at 2.3 Å, which ranks 0.10 J/m² behind: contact potential −0.59 eV and work of separation 1.59 J/m², with a bare work function of 3.73 eV for LaZn₅ and N–Zn nearest across (its joined cell's furthest atom, of Nb, moved 0.49 Å)"], "bonding": "shortest distance across 2.11 Å (N–Zn, the film's atom first); contacts within 1.17 times their covalent radii and 0.7 Å of both atoms' shortest: N–Zn 2.1 per nm² at 2.11 Å, N–La 2.1 per nm² at 2.58 Å, Nb–Zn 12.9 per nm² at 2.97–3.28 Å", "structure": {"cell_A": [[6.838, 0.0, 0.0], [-0.419, 6.826, 0.0], [0.0, 0.0, 40.32]], "symbols": "La Zn Zn Zn Zn Zn La Zn Zn Zn Zn Zn La Zn Zn Zn Zn Zn La Zn Zn Zn Zn Zn La Zn Zn Zn Zn Zn La Zn Zn Zn Zn Zn Nb N Nb N Nb N Nb N Nb N Nb N Nb N Nb N Nb N Nb N Nb N Nb N Nb N Nb N Nb N Nb N Nb N Nb N Nb N Nb N Nb N Nb N Nb N Nb N Nb N Nb N Nb N Nb N Nb N Nb N", "substrate_atoms": 36, "positions_from_the_learned_potential_A": [[0.44, 6.01, 7.56], [5.12, 3.65, 7.45], [3.08, 1.48, 7.46], [0.63, 2.51, 7.62], [3.94, 6.04, 7.62], [2.8, 3.8, 8.59], [5.13, 1.6, 9.77], [2.56, 6.11, 9.84], [0.48, 3.89, 9.84], [4.98, 5.01, 9.8], [1.72, 1.54, 9.8], [0.22, 6.22, 10.94], [2.6, 3.99, 12.07], [0.43, 1.75, 12.05], [4.7, 6.29, 12.05], [2.78, 0.6, 12.06], [5.98, 4.01, 12.06], [4.91, 1.82, 13.17], [-0.0, 6.43, 14.3], [4.7, 4.16, 14.3], [2.56, 1.88, 14.3], [0.21, 3.02, 14.3], [3.42, 6.43, 14.3], [2.35, 4.23, 15.44], [4.73, 1.99, 16.58], [2.11, 6.65, 16.45], [-0.03, 4.32, 16.57], [4.47, 5.52, 16.56], [1.26, 2.08, 16.58], [-0.2, 6.71, 17.65], [2.2, 4.7, 18.8], [0.05, 2.26, 18.91], [5.06, 0.03, 19.25], [2.37, 1.07, 18.74], [5.48, 4.52, 18.75], [4.23, 2.46, 19.55], [4.76, 6.56, 32.58], [5.74, 1.78, 32.87], [5.73, 1.79, 30.65], [4.75, 6.56, 30.44], [4.75, 6.57, 28.26], [5.72, 1.79, 28.26], [5.94, 1.61, 26.16], [4.93, 6.4, 25.92], [4.9, 6.41, 23.65], [5.84, 1.65, 23.9], [6.02, 1.62, 21.68], [4.92, 6.45, 21.42], [6.3, 3.83, 32.58], [0.02, 5.88, 32.87], [0.0, 5.88, 30.65], [6.28, 3.83, 30.44], [6.28, 3.84, 28.26], [0.0, 5.88, 28.26], [0.2, 5.75, 26.16], [6.46, 3.69, 25.98], [6.4, 3.71, 23.71], [0.19, 5.74, 23.88], [0.12, 5.73, 21.65], [6.44, 3.68, 21.55], [2.11, 5.2, 32.58], [3.09, 0.42, 32.87], [3.08, 0.42, 30.65], [2.1, 5.2, 30.44], [2.1, 5.2, 28.26], [3.07, 0.42, 28.26], [3.26, 0.25, 26.15], [2.26, 5.05, 25.91], [2.31, 5.06, 23.58], [3.24, 0.28, 23.87], [3.23, 0.23, 21.6], [2.24, 4.99, 21.35], [3.64, 2.47, 32.58], [4.2, 4.51, 32.87], [4.19, 4.52, 30.65], [3.63, 2.47, 30.44], [3.63, 2.47, 28.26], [4.19, 4.52, 28.26], [4.33, 4.36, 26.16], [3.84, 2.29, 25.97], [3.68, 2.35, 23.71], [4.34, 4.35, 23.91], [4.4, 4.41, 21.64], [3.85, 2.3, 21.58], [0.99, 1.1, 32.58], [1.55, 3.15, 32.87], [1.54, 3.15, 30.65], [0.98, 1.1, 30.44], [0.98, 1.11, 28.26], [1.54, 3.15, 28.26], [1.75, 3.01, 26.15], [1.18, 0.96, 25.93], [1.14, 0.99, 23.66], [1.63, 3.06, 23.9], [1.66, 2.92, 21.63], [1.19, 0.89, 21.44]], "relaxed_positions_A": [[0.44, 6.01, 7.56], [5.12, 3.65, 7.45], [3.08, 1.48, 7.46], [0.63, 2.51, 7.62], [3.94, 6.04, 7.62], [2.8, 3.8, 8.59], [5.13, 1.6, 9.77], [2.56, 6.11, 9.84], [0.48, 3.89, 9.84], [4.98, 5.01, 9.8], [1.72, 1.54, 9.8], [0.22, 6.22, 10.94], [2.6, 3.99, 12.07], [0.43, 1.75, 12.05], [4.7, 6.29, 12.05], [2.78, 0.6, 12.06], [5.98, 4.01, 12.06], [4.91, 1.82, 13.17], [0.0, 6.43, 14.3], [4.7, 4.16, 14.3], [2.56, 1.88, 14.3], [0.21, 3.02, 14.3], [3.42, 6.43, 14.3], [2.35, 4.25, 15.46], [4.74, 2.01, 16.56], [2.13, 6.64, 16.5], [-0.02, 4.33, 16.59], [4.48, 5.51, 16.59], [1.27, 2.07, 16.58], [-0.19, 6.7, 17.72], [2.15, 4.63, 18.81], [0.07, 2.21, 18.96], [4.91, 0.03, 19.14], [2.4, 1.16, 18.79], [5.58, 4.56, 18.86], [4.33, 2.5, 19.56], [4.65, 6.48, 32.64], [5.63, 1.7, 32.93], [5.62, 1.7, 30.71], [4.64, 6.48, 30.5], [4.64, 6.48, 28.33], [5.61, 1.7, 28.33], [5.96, 1.49, 26.25], [4.97, 6.29, 25.96], [4.93, 6.28, 23.69], [5.83, 1.54, 23.91], [6.06, 1.51, 21.72], [4.87, 6.4, 21.4], [6.18, 3.75, 32.64], [-0.1, 5.79, 32.93], [-0.11, 5.8, 30.71], [6.17, 3.75, 30.5], [6.17, 3.75, 28.33], [-0.11, 5.8, 28.33], [0.26, 5.61, 26.25], [6.5, 3.57, 26.05], [6.45, 3.58, 23.79], [0.24, 5.62, 23.88], [0.04, 5.64, 21.66], [6.44, 3.59, 21.67], [2.0, 5.11, 32.64], [2.98, 0.33, 32.93], [2.96, 0.34, 30.71], [1.99, 5.11, 30.5], [1.98, 5.11, 28.33], [2.96, 0.34, 28.33], [3.32, 0.13, 26.25], [2.31, 4.93, 25.95], [2.36, 4.97, 23.63], [3.25, 0.17, 23.89], [3.22, 0.15, 21.62], [2.2, 4.91, 21.38], [3.53, 2.38, 32.64], [4.09, 4.43, 32.93], [4.08, 4.43, 30.71], [3.52, 2.38, 30.5], [3.52, 2.38, 28.33], [4.08, 4.43, 28.33], [4.42, 4.24, 26.25], [3.84, 2.2, 25.99], [3.65, 2.23, 23.72], [4.39, 4.22, 23.95], [4.34, 4.35, 21.7], [3.89, 2.2, 21.6], [0.88, 1.02, 32.64], [1.44, 3.06, 32.93], [1.43, 3.07, 30.71], [0.87, 1.02, 30.5], [0.87, 1.02, 28.33], [1.43, 3.07, 28.33], [1.78, 2.88, 26.25], [1.19, 0.84, 25.97], [1.13, 0.89, 23.7], [1.65, 2.97, 23.95], [1.69, 2.79, 21.64], [1.21, 0.75, 21.44]], "largest_force_eV_per_A": 0.05}, "run_times": ["structure search with the learned potential PET-MAD and D3 (96 atoms): 240 s on 16 vCPUs (AMD EPYC).", "r²SCAN+rVV10 relaxation of a slab in our DFT code, 5 runs (36 to 96 atoms): 55 to 578 s each on 16 vCPUs (AMD EPYC, Intel Xeon).", "r²SCAN+rVV10 single point of a slab in our DFT code, 5 runs (36 to 96 atoms): 44 to 304 s each on 16 vCPUs (AMD EPYC)."]}